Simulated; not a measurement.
{"material": "amorphous SiO₂/largely crystalline HfO₂ with an oxide layer of 50% Be and 50% Ga", "family": "dipole layers between amorphous silica and largely crystalline hafnia", "design": {"dopant": "Be", "codopant": "Ga", "share": 50}, "added_cations_1e14_per_cm2": {"Be": 3.63, "Ga": 3.63}, "method": "Learned potentials made this structure. NEP89 quenched the two films, and PET-MAD relaxed them, and then, with every mass set to 25 u, melted the middle of the stack at 5000 K, held it at 3200 K for 4.5 ps, cooled it to 1400 K in 9 ps and then to 100 K, and relaxed it. r²SCAN at 500 eV (PAW, Γ point, dipole correction) then relaxed it for up to 12 steps, towards 0.12 eV/Å. Atoms tagged 0 stayed where the potentials put them, and those tagged 2 moved as one body. The undoped stacks' and crystalline oxides' values were calculated beforehand in the DFT code, with the same PAW files. A threshold shift is the vacuum step of a blank, which is the same stack with a layer of HfO₂, less this stack's.", "check_against_measurements": "This method missed its check: for six elements, differences between mean shifts were 0.32 V off, where 0.25 was allowed and predicting no change gives 0.44. That supports a large change's direction, and not its size. The other quantities are unchecked. No measured shift was compared for Be. No measured shift was compared for Ga.", "limits": "There is no silicon channel, gate metal or fixed charge, and the layer was put at the interface by hand. The potentials have no explicit long-range electrostatics. PET-MAD's energies favour large dipoles more than r²SCAN's do, so it probably exaggerates differences between layers. The slab's free faces can set its gap. The melt's height is fixed by an assumed volume for each oxide, which the added thickness mostly repeats.", "note": "This is one small glass. Its step scatters from glass to glass by 0.6 to 1.2 V, depending on the layer, so only the mean of many is a prediction. A state's shares are as the DFT code divides it among the atoms, and another division would give other shares.", "zero_of_the_shifts": "The blank only adds HfO₂ to HfO₂, which should shift nothing, yet its vacuum step lies 0.26 ± 0.05 V from that of the stack with no layer, for an unknown cause. So the zero of these shifts is unsure by about that much, and those from the blank were mostly more negative than the measured ones.", "threshold_shift_of_all_cells_V": {"mean": 0.03, "standard_error": 0.076, "cells": 126, "mean_from_the_stack_with_no_layer": 0.293}, "r2SCAN": {"vacuum_step_hafnia_less_silica_eV": -1.435, "slab_gap_eV": 4.311, "highest_filled_state_shares": {"O": 0.95, "Si": 0.01, "Hf": 0.02, "Ga": 0.01, "Be": 0.01}, "lowest_empty_state_shares": {"O": 0.46, "Si": 0.01, "Hf": 0.38, "Ga": 0.13, "Be": 0.02}, "threshold_shift_V": 0.083, "largest_force_left_eV_per_angstrom": 0.094, "dopants": {"Be": {"effective_coordination_number": 2.95, "oxygen_bond_angstrom": 1.542, "share_of_its_oxygens_on_Si": 0.36, "share_of_its_oxygens_on_Hf": 0.64}, "Ga": {"effective_coordination_number": 3.97, "oxygen_bond_angstrom": 1.847, "share_of_its_oxygens_on_Si": 0.07, "share_of_its_oxygens_on_Hf": 0.87}}, "Si_O_Si_bridges": 45, "oxygens_on_one_Si": 6, "O_O_bonds": 0}, "structure_from_the_learned_potentials": {"cell_angstrom": [10.5, 10.5, 28.0], "elements": "O O O O Si O O Si O Si O Si O O O O O Si Si O O Si Si Si O Si O O O Si O O O Si Si O O O Si O Si O O Si O Si O O Si O O O O O Si O O O O O O Si O Si Si O O O Si O O Si O O Hf O O O O O Hf O Hf Hf O O O Hf Hf O Hf Hf O O Hf Hf O O O O O O O O O Hf O O Hf Hf O O O O O O O Hf O O O Hf Hf Hf O Hf Hf O O O Hf O O O Hf O O O Hf O Hf O Hf O O O O Ga Be Be Ga O Ga O Ga O O O Be Be O O", "tags": "111010101100111010101010011111110101000001110000000000011001110011110001112212122212112122222111111122121221212212112121112111222212211221112122111111111111111111", "positions_angstrom": [[3.225, 6.409, 11.878], [7.775, 8.122, 9.924], [9.87, 2.257, 12.255], [5.884, 2.443, 5.628], [0.702, 1.612, 11.639], [0.564, 1.267, 5.544], [7.043, 1.403, 12.116], [8.22, 1.629, 8.429], [8.961, 5.903, 9.172], [3.828, 5.566, 10.664], [4.979, 0.571, 7.394], [3.121, 4.092, 7.811], [5.565, 9.837, 12.894], [0.584, 9.055, 10.09], [9.312, 6.726, 11.544], [8.508, 2.124, 5.389], [9.163, 9.22, 11.912], [9.2, 8.319, 6.006], [1.481, 8.047, 9.169], [8.0, 7.351, 5.4], [5.548, 0.347, 10.243], [5.835, 0.018, 8.647], [8.225, 7.938, 11.5], [1.862, 1.843, 8.906], [3.276, 1.653, 5.76], [4.471, 7.802, 9.136], [8.384, 2.07, 9.95], [3.23, 4.959, 9.222], [10.418, 4.539, 11.116], [9.538, 3.856, 12.344], [5.926, 2.906, 10.293], [0.919, 6.579, 9.664], [7.012, 6.582, 7.677], [10.081, 5.925, 10.344], [3.934, 6.487, 6.298], [3.018, 8.328, 9.662], [9.583, 1.3, 7.625], [5.411, 6.386, 5.604], [4.66, 1.943, 6.578], [0.157, 7.94, 5.356], [6.974, 6.236, 6.076], [0.89, 0.078, 12.207], [3.286, 2.038, 9.769], [7.346, 2.62, 11.07], [1.915, 0.639, 7.814], [9.534, 1.0, 6.022], [1.792, 3.168, 7.943], [2.84, 7.321, 5.439], [8.152, 7.243, 8.637], [7.395, 0.229, 8.24], [2.162, 9.77, 5.553], [4.149, 7.168, 7.74], [7.429, 4.682, 5.757], [3.195, 5.057, 6.523], [1.643, 8.293, 5.936], [4.451, 1.647, 12.119], [4.998, 6.618, 10.121], [9.048, 9.944, 5.755], [7.467, 2.858, 7.67], [6.982, 7.674, 12.434], [4.099, 4.139, 11.431], [5.706, 0.539, 11.867], [4.41, 3.12, 7.668], [1.981, 0.748, 6.169], [4.371, 2.694, 10.782], [0.725, 1.611, 10.009], [5.527, 8.939, 8.746], [1.928, 2.515, 12.172], [7.337, 3.072, 6.062], [9.196, 7.953, 7.609], [1.437, 8.235, 7.533], [0.288, 9.127, 11.706], [0.969, 7.92, 12.534], [0.56, 8.72, 19.009], [2.213, 0.587, 22.216], [0.461, 6.986, 22.64], [3.989, 5.98, 19.011], [2.217, 9.834, 20.631], [3.125, 9.341, 16.55], [5.714, 9.841, 20.628], [9.212, 0.589, 22.214], [5.714, 7.314, 20.829], [9.421, 10.161, 18.469], [5.713, 0.591, 22.212], [2.266, 1.279, 17.039], [7.374, 0.482, 18.548], [5.713, 2.064, 20.822], [4.686, 9.325, 15.349], [7.465, 8.428, 21.112], [7.464, 4.546, 22.585], [5.713, 5.841, 22.216], [0.465, 3.174, 21.114], [3.965, 4.545, 22.588], [9.213, 1.409, 17.159], [1.651, 10.273, 15.386], [0.517, 2.391, 17.28], [6.034, 2.982, 17.128], [10.432, 6.243, 15.504], [1.972, 4.101, 16.883], [1.202, 1.637, 14.771], [0.464, 4.544, 22.585], [9.214, 7.309, 20.819], [4.724, 5.312, 16.62], [7.467, 6.988, 22.638], [7.251, 8.57, 19.067], [7.464, 3.178, 21.111], [2.214, 7.307, 20.825], [3.397, 0.14, 14.33], [3.962, 8.426, 21.115], [9.16, 4.8, 18.481], [7.464, 9.796, 22.586], [0.462, 9.793, 22.582], [7.654, 3.43, 18.988], [2.214, 2.057, 20.824], [0.537, 0.936, 18.907], [3.907, 8.64, 18.96], [3.962, 6.987, 22.644], [5.532, 4.754, 18.322], [9.215, 2.06, 20.824], [4.061, 0.685, 18.738], [3.962, 3.4, 18.788], [2.078, 5.159, 18.589], [3.963, 3.177, 21.113], [2.923, 2.003, 13.767], [7.419, 5.845, 17.96], [2.184, 10.19, 18.537], [2.213, 5.837, 22.217], [5.713, 4.592, 20.63], [3.963, 1.737, 22.64], [3.965, 9.795, 22.589], [4.208, 2.056, 17.195], [7.462, 1.738, 22.637], [9.211, 9.837, 20.628], [5.34, 0.44, 16.519], [5.652, 9.87, 18.45], [9.214, 4.586, 20.627], [0.464, 1.735, 22.643], [9.009, 8.429, 17.15], [0.441, 7.69, 16.99], [0.542, 9.892, 17.005], [9.213, 5.84, 22.211], [9.616, 3.977, 16.66], [0.464, 8.423, 21.111], [2.216, 4.586, 20.632], [9.812, 4.441, 13.802], [0.442, 3.564, 18.937], [0.163, 6.105, 18.408], [7.409, 7.618, 17.517], [5.722, 8.285, 12.914], [9.888, 4.796, 15.285], [3.249, 4.858, 15.672], [1.038, 8.418, 15.094], [0.947, 6.894, 14.043], [5.898, 8.43, 16.798], [7.542, 2.09, 17.688], [4.617, 7.769, 13.945], [2.32, 6.926, 17.487], [3.76, 3.079, 15.202], [3.585, 7.284, 18.303], [3.581, 6.724, 13.312], [2.601, 5.975, 14.354], [7.956, 3.882, 11.869]]}, "structure_after_r2SCAN": {"cell_angstrom": [10.5, 10.5, 28.0], "elements": "O O O O Si O O Si O Si O Si O O O O O Si Si O O Si Si Si O Si O O O Si O O O Si Si O O O Si O Si O O Si O Si O O Si O O O O O Si O O O O O O Si O Si Si O O O Si O O Si O O Hf O O O O O Hf O Hf Hf O O O Hf Hf O Hf Hf O O Hf Hf O O O O O O O O O Hf O O Hf Hf O O O O O O O Hf O O O Hf Hf Hf O Hf Hf O O O Hf O O O Hf O O O Hf O Hf O Hf O O O O Ga Be Be Ga O Ga O Ga O O O Be Be O O", "tags": "111010101100111010101010011111110101000001110000000000011001110011110001112212122212112122222111111122121221212212112121112111222212211221112122111111111111111111", "positions_angstrom": [[3.1, 6.438, 11.727], [7.772, 8.169, 9.885], [9.807, 2.407, 12.206], [5.884, 2.443, 5.628], [0.635, 1.782, 11.567], [0.564, 1.267, 5.544], [7.021, 1.568, 12.106], [8.22, 1.629, 8.429], [8.955, 5.929, 9.191], [3.816, 5.595, 10.607], [4.979, 0.571, 7.394], [3.121, 4.092, 7.811], [5.582, 10.042, 12.978], [0.61, 9.272, 9.969], [9.297, 6.834, 11.548], [8.508, 2.124, 5.389], [9.16, 9.356, 11.798], [9.2, 8.319, 6.006], [1.49, 8.162, 9.156], [8.0, 7.351, 5.4], [5.583, 0.347, 10.262], [5.835, 0.018, 8.647], [8.22, 8.059, 11.457], [1.862, 1.843, 8.906], [3.276, 1.653, 5.76], [4.466, 7.827, 9.123], [8.384, 2.083, 9.942], [3.214, 4.966, 9.2], [10.424, 4.642, 11.06], [9.472, 4.005, 12.244], [5.917, 2.942, 10.174], [0.89, 6.729, 9.671], [7.012, 6.582, 7.677], [10.082, 6.04, 10.341], [3.934, 6.487, 6.298], [3.034, 8.41, 9.64], [9.583, 1.3, 7.625], [5.411, 6.386, 5.604], [4.66, 1.943, 6.578], [0.157, 7.94, 5.356], [6.974, 6.236, 6.076], [0.824, 0.261, 12.195], [3.289, 2.026, 9.739], [7.326, 2.718, 10.988], [1.915, 0.639, 7.814], [9.534, 1.0, 6.022], [1.792, 3.168, 7.943], [2.84, 7.321, 5.439], [8.152, 7.243, 8.637], [7.395, 0.229, 8.24], [2.162, 9.77, 5.553], [4.149, 7.168, 7.74], [7.429, 4.682, 5.757], [3.195, 5.057, 6.523], [1.643, 8.293, 5.936], [4.446, 1.767, 12.047], [5.002, 6.638, 10.099], [9.048, 9.944, 5.755], [7.467, 2.858, 7.67], [6.959, 7.875, 12.387], [4.139, 4.19, 11.395], [5.704, 0.677, 11.861], [4.41, 3.12, 7.668], [1.981, 0.748, 6.169], [4.375, 2.758, 10.691], [0.665, 1.658, 9.949], [5.53, 8.948, 8.737], [1.863, 2.747, 11.941], [7.337, 3.072, 6.062], [9.196, 7.953, 7.609], [1.437, 8.235, 7.533], [0.281, 9.325, 11.571], [1.021, 8.098, 12.29], [0.423, 9.144, 18.653], [2.071, 1.014, 21.865], [0.318, 7.413, 22.29], [3.848, 6.383, 18.67], [2.074, 10.261, 20.281], [2.909, 9.719, 16.204], [5.572, 10.268, 20.278], [9.07, 1.015, 21.863], [5.571, 7.741, 20.478], [9.274, 10.595, 18.113], [5.571, 1.018, 21.862], [2.153, 1.683, 16.732], [7.227, 0.907, 18.187], [5.571, 2.491, 20.472], [4.522, 9.69, 15.034], [7.322, 8.855, 20.761], [7.322, 4.972, 22.235], [5.571, 6.267, 21.866], [0.323, 3.6, 20.763], [3.822, 4.972, 22.238], [9.077, 1.813, 16.812], [1.449, 10.642, 15.007], [0.398, 2.775, 16.962], [5.898, 3.385, 16.801], [10.213, 6.608, 15.262], [1.83, 4.5, 16.579], [1.111, 2.078, 14.511], [0.321, 4.97, 22.235], [9.072, 7.736, 20.469], [4.634, 5.756, 16.303], [7.324, 7.415, 22.288], [7.101, 8.976, 18.72], [7.322, 3.605, 20.761], [2.071, 7.733, 20.475], [3.234, 0.502, 14.033], [3.82, 8.853, 20.765], [9.019, 5.219, 18.166], [7.322, 10.222, 22.236], [0.32, 10.22, 22.232], [7.507, 3.845, 18.648], [2.071, 2.483, 20.474], [0.396, 1.351, 18.566], [3.761, 9.038, 18.604], [3.819, 7.413, 22.293], [5.415, 5.166, 17.995], [9.072, 2.486, 20.474], [3.936, 1.08, 18.432], [3.844, 3.809, 18.464], [1.916, 5.582, 18.265], [3.821, 3.604, 20.763], [2.867, 2.391, 13.558], [7.29, 6.264, 17.629], [2.066, 10.594, 18.175], [2.071, 6.264, 21.867], [5.571, 5.019, 20.28], [3.82, 2.163, 22.289], [3.822, 10.222, 22.238], [4.077, 2.452, 16.902], [7.32, 2.165, 22.287], [9.069, 10.264, 20.278], [5.151, 0.806, 16.193], [5.52, 10.273, 18.107], [9.072, 5.013, 20.277], [0.321, 2.162, 22.293], [8.855, 8.862, 16.823], [0.279, 8.114, 16.695], [0.381, 10.327, 16.654], [9.071, 6.266, 21.861], [9.453, 4.339, 16.393], [0.322, 8.85, 20.76], [2.073, 5.012, 20.282], [9.7, 4.664, 13.66], [0.307, 3.984, 18.613], [0.004, 6.533, 18.105], [7.268, 8.028, 17.163], [5.681, 8.457, 12.862], [9.723, 5.155, 15.08], [3.146, 5.25, 15.429], [0.793, 8.792, 14.768], [0.768, 7.185, 13.838], [5.745, 8.821, 16.463], [7.421, 2.517, 17.324], [4.443, 8.002, 13.696], [2.168, 7.324, 17.148], [3.693, 3.486, 14.964], [3.445, 7.678, 17.95], [3.395, 6.982, 13.1], [2.408, 6.317, 14.152], [7.912, 4.034, 11.707]]}, "run_times": ["melt and quench of 2 cells with the learned potential PET-MAD, 64 runs (162 atoms): 2,162 to 5,181 s each on 4 vCPUs (AMD EPYC, Intel Xeon).", "r²SCAN relaxation, 127 runs (162 atoms): 99 to 544 s each on 16 vCPUs (AMD EPYC, Intel Xeon).", "HSE06 single point, 4 runs (162 atoms): 390 to 727 s each on 16 vCPUs (AMD EPYC, Intel Xeon)."]}